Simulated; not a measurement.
{"formula": "BaCa5Mg6", "space_group": "Cmmm", "property": "Bader charges", "method": {"name": "r²SCAN, with Bader's analysis of the density", "program": "our DFT code", "known_error": "In our tests on over 100 crystals, our DFT code's and VASP's mean charges of an element differed by 0.01 e in the median, and by about 0.3 e at most, in perchlorates, where our DFT code's match a calculation with all the electrons."}, "notes": ["A Bader charge is not an oxidation state: in a salt it's usually smaller, and in an alloy it also counts how the atoms share the space.", "Our own script averages the atoms' charges, and gives any maximum of the density on a bond between two like atoms of a non-metal or metalloid to those atoms.", "Electrons between the atoms, as in an electride, count as an atom's unless the density has a maximum there."], "structure": {"cell": {"a": 5.723, "b": 17.144, "c": 8.073}, "sites": [["Ba", "2a", 0, 0, 0], ["Ca", "2d", 0, 0, 0.5], ["Ca", "4i", 0, 0.3317, 0], ["Ca", "4j", 0, 0.3379, 0.5], ["Mg", "4l", 0, 0.5, 0.2618], ["Mg", "8n", 0, 0.1731, 0.2648]], "relaxed_in": "r²SCAN", "starting_structure": "a calculated one from the Alexandria database"}, "values": {"mean_charges_e": {"Ba": 0.81, "Ca": 1.2, "Mg": -1.13}, "mean_basin_volumes_Å3": {"Ba": 34.0, "Ca": 18.9, "Mg": 44.6}}, "ground_state": {"method": "r²SCAN", "program": "our DFT code", "energy_above_hull_meV_per_atom": 41, "magnetic_order": "none"}, "run_times": {"this_property": ["Our DFT code, r²SCAN single point with Bader charges (12 atoms, 216 k-points): 11 s on 16 vCPUs (AMD EPYC)."]}}